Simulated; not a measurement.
{"title": "A matched pair for the selective deposition of Mo: MoO₂Cl₂, with PhPO₃H₂ as the inhibitor, on TiN(100) and on Al₂O₃", "precursor": "MoO₂Cl₂ [dichlorodioxomolybdenum]", "inhibitor": "PhPO₃H₂ [phenylphosphonic acid]", "series": ["Selective deposition: MoO₂Cl₂ [dichlorodioxomolybdenum], after each inhibitor, on two surfaces. The first is bare TiN(100), and the second is amorphous Al₂O₃ with 7.2 OH per nm²"], "method": "Plane-wave PAW DFT, on periodic slabs. Learned potentials quenched any glass and proposed the poses and paths, and r²SCAN+rVV10 refined the lowest, so it gives the structures, bond lengths and charges. The other functionals' energies are single points on those structures, with hybrids only where the slab has a gap. A lower pose or path may exist, and only a few sorts of first reaction were searched. On a layer those were up to three sorts at what is left of the surface, and one attack on the inhibitor.", "known_errors": "Such calculations failed our test of whether they predict a measured selectivity. A kinetic rule, which we fixed beforehand, turned their energies into a call of growth on one surface, on the other, or with no selectivity. It was right for 22 of 50 published cases (44%), where always saying “no selectivity” is right for 25. Of the 25 selective cases it got 6 and had 3 backwards, and it called 9 of the other 25 selective. Where all the functionals agreed it was right for 19 of 38. On 24 further cases it got 11, as does that same guess. This tests the slabs, the energies and that rule together, and says nothing of any one energy's accuracy. The simpler comparisons of rates that are given here weren't tested themselves, and neither they nor the methods' agreement should be read as a forecast of whether or where a film grows. Each surface is one small, ideal patch, which is taken to stay as it is. A rate is that of the most reactive site that was found, however scarce, so a face with few such sites can seem as reactive as one with many. Steps, grain boundaries, dirt, later reactions, the precursor's decomposition in the gas and the growth of nuclei are left out, so a ratio of first steps' rates isn't a film's selectivity. This method's transition states missed our check against measurements: r²SCAN+rVV10 put 18 of 19, mostly of small molecules on silicon and metals, lower against the gas than experiments do, and was off by 0.38 eV on average (76% of their mean size, or 3.7 decades in a rate at 250 °C), and rev-vdW-DF2 by 0.30 eV (59%). A second check judged r²SCAN+rVV10's mean errors by pass marks that we fixed beforehand. Its measurements are mostly of small molecules, and its desorptions mostly of weakly bound ones, near 200 K. The 55 free-energy barriers to desorption from metals were 22% off, mostly too high, which passes, but is no better than guessing one value for all (rev-vdW-DF2 was 30% off, mostly too low, and misses). Without Au and Ag r²SCAN+rVV10's error is 32%, which would miss. The 31 on bare oxides and graphite were 18% off, which passes (rev-vdW-DF2 was 29% off, and misses). The 20 prefactors of desorption were 1.5 decades off, mostly too high, which only just passes, but is no better than guessing one value for all. The 16 free-energy barriers to a first reaction on metals were 26% off, mostly too low, which misses (rev-vdW-DF2 was 26% off, mostly too low, and misses). The 14 free-energy barriers to a layer's decomposition on metals were 51% off, mostly too high, which misses, and is no better than guessing one value for all (rev-vdW-DF2 was 50% off, and misses). The worst was four times too high, in a perfect layer that left its fragments no free site, and 3 more layers gave no value. The 10 chances that a precursor reacts at a collision were 4.2 decades off, too high in 8, which misses, and is no better than guessing one value for all (rev-vdW-DF2 was 4.0 decades off, too high in 8, and misses). About half of those references are our estimates from the dose that saturates a face, whereas the calculation is for its best site. The 12 chances that H₂ or CH₄ reacts at a collision with a metal were 1.6 decades off, too high in 12, which passes (rev-vdW-DF2 was 1.0 decades off, too high in 10, and passes). The 43 full layers' densities were 27% off, which misses. On metals the outcome was right for 42 of 43 molecules that react on heating, and 18 of 27 that leave whole, which misses. Another 5 of its slowest cases hadn't ended. No rate was checked for a precursor of Mo, Ru or Hf, on a native oxide, or for any precursor on a layer. The Al₂O₃ slab isn't in its lowest form. The values here count from the slab as it was prepared, unless they say otherwise.", "definitions": "Energies are electronic ones, in eV, with no zero-point term. A binding energy, a top and a reaction energy count from the surface and the molecule apart, and are negative where they lie lower. A reaction's top is its highest saddle, or what stands in for one, and its products may lie higher still. Its barrier is that top above the whole molecule's bound state, as it's given. No barrier was searched between that state and the gas or a path's start, so the desorption barrier is taken as the binding's size. A reaction's values are those of the site where its path was followed, and its product may lie lower at another. A table of the fastest reaction's rates takes each method's own fastest at each temperature. But on a layer each reaction's way in from the gas was followed too, and gives the top where it's the harder step. A layer's loss counts from the intact layer, with any co-reactant apart. It's that of one of the better-held molecules, so a weaker one may go sooner, and the last ones later. A method that has no value for it is given r²SCAN+rVV10's in the fates. Those and the uptakes are a freshly dosed layer's, before any co-reactant. A star marks what is bound to the surface, and ·H a molecule or ligand that has taken up a hydrogen.", "rates": {"about": "Rates are by transition-state theory, from each named method's energies on r²SCAN+rVV10's structures, with a value for each temperature. The spread is the range of the methods' logarithms. rev-vdW-DF2 and optB88-vdW are close kin, so their agreement shows little. Gases are ideal, with their translation, rigid rotation, symmetry number and spin. Calculated vibrations are r²SCAN+rVV10's harmonic ones, of the whole molecule and of the surface's light atoms that it engages. A small imaginary one counts as real, and any under 50 cm⁻¹ is raised to that. Vibrations from the clean face are r²SCAN+rVV10's harmonic ones for the same sort of state without the inhibitor, so they leave out any entropy that crowding takes. Estimated vibrations come from a rule of ours, which turns a gas's rigid motions into soft vibrations and is fitted to calculated ones, so their prefactors are only typical ones. On 919 calculated states, most of them outside that fit, it misses the free energy's thermal part by 12% on average (about 13-fold in a rate at 280 °C), and by far more with bulky ligands, so it's shifted to match a like calculated state where there is one. Every site is taken to cover 0.2 nm², to match the calculated one, to ignore its neighbours and to trap each molecule that strikes it while it's empty. Desorption follows from that by detailed balance. “At once” marks a constant over kT/h, about 10¹³ s⁻¹, where this theory fails and no spread is given. A reaction's rate is how fast an unreacted site is converted for good, if that were its only reaction. A product can fall back until its by-product leaves, or until a further step uses it up, which is assumed to take a second. Only the time that a site spends unreacted is counted, so a rate can exceed that step's. A reaction with no barrier, whose product lies below the bound molecule, is taken straight from the gas, with no wait as that molecule, so its rate is an upper limit. A layer's group that leaves as a molecule counts as lost only once it's in the gas. An H atom that splits off an arriving molecule on a metal is assumed not to return. The rate includes the wait for a molecule, so it can't exceed the collisions, and methods that all reach that limit may still differ on the barrier. Tunnelling, other conformers and a weakly bound molecule's free gliding are left out, so the spread isn't the whole error. These are single steps on an ideal face, and not rates of growth.", "celsius": [250, 400, 550], "pressures_Pa": {"inhibitor": 100}}, "surfaces": {"TiN(100)": {"is": "bare TiN(100)", "work_function_eV": {"r²SCAN+rVV10": 2.79}}, "Al₂O₃": {"is": "amorphous Al₂O₃ with 7.2 OH per nm²", "note": "This is one patch of 1.1 nm² of one glass, whose sites differ from each other and from other patches'.", "slab's_band_edges_from_the_vacuum_eV": {"r²SCAN+rVV10": {"highest_filled": -6.72, "lowest_empty": -2.14}, "HSE06-D3(BJ)": {"highest_filled": -7.6, "lowest_empty": -1.92}}}}, "precursor_on_the_clean_surfaces": {"TiN(100)": {"cell": "1.16 nm², 104 atoms before the gas, 3×3 k-points and 540 eV", "whole_molecule": {"held_by": "2 bonds between its O and the face's Ti, 1 bond between its Mo and the face's N and 2 bonds between its Cl and the face's Ti", "shortest_distances_Å": {"its O to the face's Ti": 1.91, "its Mo to the face's N": 2.03, "its Cl to the face's Ti": 2.45}, "its_most_stretched_bond": "Mo–Cl, by 13%", "bader_charge_of_the_bound_molecule_e": -1.6, "binding_energy_eV": {"r²SCAN+rVV10": -4.87, "rev-vdW-DF2": -4.16, "optB88-vdW": -4.36, "spread": "0.71 eV (15%)"}, "vibrations": "calculated", "desorption": {"log10_prefactor_per_second_at_400_C": 18.5, "log10_rate_constant_per_second": {"r²SCAN+rVV10": [-27.1, -16.9, -10.5], "rev-vdW-DF2": [-20.3, -11.6, -6.1], "optB88-vdW": [-22.2, -13.1, -7.4], "spread": [6.8, 4.4]}}}, "fastest_reaction_by_r²SCAN+rVV10_at_400_C": {"equation": "MoO₂Cl₂ → MoO₂Cl* + Cl*", "doubts": ["Some of these results are doubtful; see the notes after them."], "sort": "scission of its Mo–Cl bond", "lengths_at_its_top_Å": {"Mo–Cl, parting": 4.0}, "bader_charge_of_the_gas's_atoms_at_its_end_e": -1.69, "reaction_energy_eV": {"r²SCAN+rVV10": -4.26, "rev-vdW-DF2": -3.53, "optB88-vdW": -3.77, "spread": "0.73 eV (17%)"}, "vibrations": "calculated", "log10_prefactor_per_second_at_400_C": 12.6, "notes_on_the_results": {"doubts": ["By r²SCAN+rVV10 at 400 °C its product mostly falls back, so its rate rests on the assumed further step, and would be higher if that is quicker."]}}}, "Al₂O₃": "It isn't given here."}, "inhibitor_on_the_clean_surfaces": {"TiN(100)": {"cell": "1.16 nm², 104 atoms before the gas, 3×3 k-points and 540 eV", "whole_molecule": {"held_by": "1 bond between its O and the face's Ti, 3 bonds between its C and the face's Ti and 1 hydrogen bond between its H and the face's N", "shortest_distances_Å": {"its O to the face's Ti": 2.12, "its C to the face's Ti": 2.33, "its H to the face's N": 1.84}, "its_most_stretched_bond": "C–C, by 7%", "bader_charge_of_the_bound_molecule_e": -1.15, "binding_energy_eV": {"r²SCAN+rVV10": -2.18, "rev-vdW-DF2": -1.68, "optB88-vdW": -1.86, "spread": "0.50 eV (23%)"}, "vibrations": "calculated", "desorption": {"log10_prefactor_per_second_at_400_C": 20.0, "log10_rate_constant_per_second": {"r²SCAN+rVV10": [-0.7, 3.9, 6.8], "rev-vdW-DF2": [4.2, 7.7, 9.9], "optB88-vdW": [2.4, 6.4, 8.8], "spread": [4.9, 3.8, 3.1]}}}, "fastest_reaction_by_r²SCAN+rVV10_at_400_C": {"equation": "PhPO₃H₂ → C₆H₆O₃P* + H*, by O–H scission, with the H going to the face's N", "doubts": ["Some of these results are doubtful; see the notes after them."], "sort": "scission of its O–H bond at the face's N", "bader_charge_of_the_gas's_atoms_at_its_end_e": -0.48, "reaction_energy_eV": {"r²SCAN+rVV10": -3.08, "rev-vdW-DF2": -2.61, "optB88-vdW": -2.84, "spread": "0.47 eV (15%)"}, "vibrations": "calculated", "notes_on_the_results": {"doubts": ["No barrier was found on the path to its product, so its rate is an upper limit."]}}}, "Al₂O₃": {"cell": "1.11 nm², 111 atoms before the gas, 1×1 k-points and 540 eV", "doubts": ["Some of these results are doubtful; see the notes after them."], "whole_molecule": {"held_by": "1 bond between its O and the face's Al and 2 hydrogen bonds between its H and the face's O", "shortest_distances_Å": {"its O to the face's Al": 1.84, "its H to the face's O": 1.29}, "its_most_stretched_bond": "O–H, by 18%", "bader_charge_of_the_bound_molecule_e": -0.15, "binding_energy_eV": {"r²SCAN+rVV10": -2.56, "rev-vdW-DF2": -2.33, "optB88-vdW": -2.46, "HSE06-D3(BJ)": -2.55, "ωB97M-V": -2.46, "spread": "0.23 eV (9%)"}, "vibrations": "calculated", "desorption": {"log10_prefactor_per_second_at_400_C": 20.4, "log10_rate_constant_per_second": {"r²SCAN+rVV10": [-3.8, 1.6, 5.0], "rev-vdW-DF2": [-1.6, 3.3, 6.4], "optB88-vdW": [-2.9, 2.3, 5.6], "HSE06-D3(BJ)": [-3.8, 1.6, 5.0], "ωB97M-V": [-2.8, 2.4, 5.6], "spread": [2.2, 1.7, 1.4]}}}, "fastest_reaction_by_r²SCAN+rVV10_at_400_C": {"equation": "OH* + PhPO₃H₂ → C₆H₆O₃P* + H₂O", "sort": "condensation of its O–H with the face's O–H group", "lengths_at_its_top_Å": {"O–H, parting": 1.74, "H–O, forming": 0.99, "Al–O, forming": 2.43}, "reaction_energy_with_the_by_product_in_the_gas_eV": {"r²SCAN+rVV10": -1.33, "rev-vdW-DF2": -1.15, "optB88-vdW": -1.26, "HSE06-D3(BJ)": -1.39, "ωB97M-V": -1.37, "spread": "0.24 eV (18%)"}, "the_same_with_the_product_settled_to_a_lower_form_which_the_rates_do_not_use_eV": {"r²SCAN+rVV10": -1.69, "rev-vdW-DF2": -1.49, "optB88-vdW": -1.67, "HSE06-D3(BJ)": -1.77, "ωB97M-V": -1.82, "spread": "0.33 eV (20%)"}, "desorption_barrier_of_the_by_product_eV": {"r²SCAN+rVV10": 1.13, "rev-vdW-DF2": 1.03, "optB88-vdW": 1.07, "HSE06-D3(BJ)": 1.0, "ωB97M-V": 1.07, "spread": "0.13 eV (12%)"}, "vibrations": "calculated and estimated", "log10_prefactor_per_second_at_400_C": 14.4}, "other_reactions": [{"equation": "PhPO₃H₂ → PC₆H₆O₃* + H*", "r²SCAN+rVV10": {"reaction_energy_eV": -2.56}, "notes_on_the_results": {"doubts": ["No barrier was found.", "At 400 °C its product mostly falls back."]}}, {"equation": "PhPO₃H₂ → C₆H₆O₃P* + H*, by O–H scission", "doubts": ["Some of these results are doubtful; see the notes after them."], "r²SCAN+rVV10": {"reaction_energy_eV": -2.47}, "notes_on_the_results": {"doubts": ["At 400 °C its product mostly falls back.", "Another proposed path, which might be lower, came to nothing in DFT.", "A path with a saddle 0.10 eV lower was passed over, for its poorer product or its other stages.", "Its reaction energy is that of a lower form of the product, to which no way was calculated."]}}], "notes_on_the_results": {"doubts": ["One of the face's protons moved to, or well towards, another atom under the bound molecule. The binding includes that, and no barrier to it was searched for."]}}}, "inhibitor_layers": {"TiN(100)": {"form": "a layer of PC₆H₆O₃ from PhPO₃H₂, held by O–Ti bonds (PhPO₃H₂ → PC₆H₆O₃* + ½ H₂)", "doubts": ["Some of these results are doubtful; see the notes after them."], "molecules_in_the_cell": 8, "molecules_per_nm2": 4.5, "height_Å": 7.8, "bonds_to_the_face": {"O–Ti": {"for_each_molecule": 2.0}}, "share_of_the_face_hidden_from_above": 0.99, "widest_opening_from_above_Å": 0.8, "widest_opening_with_one_missing_Å": 1.4, "energy_of_adding_the_first_eV": {"r²SCAN+rVV10": -3.61, "rev-vdW-DF2": -3.14, "optB88-vdW": -3.41, "spread": "0.47 eV (13%)"}, "loss_by_heat": {"equation": "2 PC₆H₆O₃* → PC₆H₆O₂* + PC₆H₅O₃* + HO*", "doubts": ["An acid's layer on a metal may also decompose by C–H scission, which wasn't searched, and so may go far sooner than this.", "Some of these results are doubtful; see the notes after them."], "vibrations": "calculated and estimated", "notes_on_the_results": {"doubts": ["By r²SCAN+rVV10 at 400 °C its product mostly falls back, so its rate of crossing is an upper limit on its decomposing by this path.", "A stretch of its way has no located saddle, and a higher one may lie there.", "In 2 PC₆H₆O₃* → PC₆H₆O₂* + PC₆H₅O₃* + HO* nothing was followed to the gas. Its products lie where the path ended, which may be far above their lowest places. So the molecule may decompose nearly as fast as it crosses that top."]}}, "notes_on_the_results": {"doubts": ["The program warned of the cell with 7 molecules (density in vacuum).", "The program warned of the cell with 8 molecules (density in vacuum).", "The program warned of the cell with 9 molecules (density in vacuum).", "The program warned of the layer with a hole (density in vacuum)."]}}}, "precursor_on_a_full_layer": {"TiN(100)": {"note": "These take the layer as given, though r²SCAN+rVV10 doesn't show it to stay at 550 °C.", "cell": "1.78 nm², with 288 atoms in the slab and its layer, 2×2 k-points and a cutoff of 540 eV", "doubts": ["Some of these results are doubtful; see the notes after them."], "whole_molecule": {"held_by": "the charge that it has traded with the surface, with no bond or hydrogen bond, going by distances", "shortest_distances_Å": {"its Mo to an inhibitor's H": 2.96}, "height_of_its_Mo_above_the_undisturbed_layer's_highest_heavy_atom_Å": 2.1, "bader_charge_of_the_bound_molecule_e": -0.53, "binding_energy_eV": {"r²SCAN+rVV10": -0.86, "rev-vdW-DF2": -0.69, "optB88-vdW": -0.88, "spread": "0.19 eV (22%)"}, "vibrations": "estimated", "desorption": {"log10_prefactor_per_second_at_400_C": 16.4, "log10_rate_constant_per_second": {"r²SCAN+rVV10": [9.5, 11.1, 12.1], "rev-vdW-DF2": [11.1, 12.3, 13.1], "optB88-vdW": [9.3, 10.9, 11.9], "spread": [1.4, 1.2]}}}, "other_reactions": [{"equation": "[C₆H₅O₃P]H* + MoO₂Cl₂ → [C₆H₅O₃P]MoOCl₂(OH)*, where the inhibitor's group is in square brackets", "r²SCAN+rVV10": {"reaction_energy_eV": 0.19}, "notes_on_the_results": {"doubts": ["At 400 °C its product mostly falls back."]}}], "notes_on_the_results": {"doubts": ["The bound precursor is partly or wholly an ion, with no bond to the face or the layer. Such ions repel, so this binding holds only for about one to a cell, and doesn't show that they would fill the sites. No hybrid checked that transfer of charge, which semilocal functionals tend to overstate."]}}, "Al₂O₃": {"cell": "1.11 nm², with 167 atoms in the slab and its layer, 1×1 k-points and a cutoff of 540 eV", "not_searched": ["The products of an attack at the inhibitor's own O–H didn't keep their bonds as DFT relaxed them."], "whole_molecule": {"held_by": "hydrogen bonding of its O to the face's H", "shortest_distances_Å": {"its O to the face's H": 2.23}, "height_of_its_Mo_above_the_undisturbed_layer's_highest_heavy_atom_Å": -1.4, "bader_charge_of_the_bound_molecule_e": -0.04, "binding_energy_eV": {"r²SCAN+rVV10": -0.48, "rev-vdW-DF2": -0.3, "optB88-vdW": -0.54, "HSE06-D3(BJ)": -0.6, "ωB97M-V": -0.53, "spread": "0.30 eV (62%)"}, "vibrations": "estimated", "desorption": {"log10_rate_constant_per_second": {"r²SCAN+rVV10": ["at once", "at once", "at once"], "rev-vdW-DF2": ["at once", "at once", "at once"], "optB88-vdW": [12.6, "at once", "at once"], "HSE06-D3(BJ)": [12.1, 13.1, "at once"], "ωB97M-V": [12.6, "at once", "at once"]}}}, "fastest_reaction_by_r²SCAN+rVV10_at_400_C": {"equation": "O–H* + MoO₂Cl₂ → O–MoO₂Cl* + HCl", "doubts": ["Some of these results are doubtful; see the notes after them."], "sort": "exchange of its Cl with the face's O–H", "lengths_at_its_top_Å": {"O–H, parting": 1.23, "Mo–O, forming": 1.94}, "reaction_energy_with_the_by_product_in_the_gas_eV": {"r²SCAN+rVV10": 0.55, "rev-vdW-DF2": 0.75, "optB88-vdW": 0.58, "HSE06-D3(BJ)": 0.44, "ωB97M-V": 0.38, "spread": "0.37 eV (67%)"}, "desorption_barrier_of_the_by_product_eV": "The products lie under 0.1 eV higher apart than where the path ended, which may be a strained state.", "vibrations": "calculated and estimated", "log10_prefactor_per_second_at_400_C": 11.2, "notes_on_the_results": {"doubts": ["Its saddle wasn't followed down to the reactants and the products.", "Other bonds changed too, or an inhibitor was pushed up, and the energies include that."]}}}}, "precursor_on_a_layer_with_one_molecule_missing": {"TiN(100)": {"note": "These take the layer as given, though r²SCAN+rVV10 doesn't show it to stay at 550 °C.", "cell": "1.78 nm², with 272 atoms in the slab and its layer, 2×2 k-points and a cutoff of 540 eV", "doubts": ["Some of these results are doubtful; see the notes after them."], "not_searched": ["The products of scission of its Mo–Cl bond didn't keep their bonds as DFT relaxed them.", "The products of an attack at the O that anchors the inhibitor, with a ligand going to the face's Ti didn't keep their bonds as DFT relaxed them."], "whole_molecule": {"held_by": "the charge that it has traded with the surface, with no bond or hydrogen bond, going by distances", "shortest_distances_Å": {"its Mo to an inhibitor's H": 3.14}, "height_of_its_Mo_above_the_undisturbed_layer's_highest_heavy_atom_Å": 1.1, "bader_charge_of_the_bound_molecule_e": -0.54, "binding_energy_eV": {"r²SCAN+rVV10": -0.97, "rev-vdW-DF2": -0.78, "optB88-vdW": -1.03, "spread": "0.25 eV (26%)"}, "vibrations": "estimated", "desorption": {"log10_prefactor_per_second_at_400_C": 16.4, "log10_rate_constant_per_second": {"r²SCAN+rVV10": [8.4, 10.2, 11.4], "rev-vdW-DF2": [10.3, 11.7, 12.5], "optB88-vdW": [7.9, 9.8, 11.0], "spread": [2.4, 1.9]}}}, "notes_on_the_results": {"doubts": ["The whole precursor binds more strongly once it has entered between the inhibitors, which is listed as a reaction.", "The bound precursor is partly or wholly an ion, with no bond to the face or the layer. Such ions repel, so this binding holds only for about one to a cell, and doesn't show that they would fill the sites. No hybrid checked that transfer of charge, which semilocal functionals tend to overstate."]}}, "Al₂O₃": {"cell": "1.11 nm², with 153 atoms in the slab and its layer, 1×1 k-points and a cutoff of 540 eV", "doubts": ["Some of these results are doubtful; see the notes after them."], "whole_molecule": {"held_by": "bonding of its Mo to an inhibitor's O and hydrogen bonding of its Cl to the face's H", "shortest_distances_Å": {"its Cl to the face's H": 2.52, "its Mo to an inhibitor's O": 2.09}, "bader_charge_of_the_bound_molecule_e": -0.17, "binding_energy_eV": {"r²SCAN+rVV10": -1.15, "rev-vdW-DF2": -0.87, "optB88-vdW": -1.15, "HSE06-D3(BJ)": -1.3, "ωB97M-V": -1.28, "spread": "0.43 eV (37%)"}, "vibrations": "estimated", "desorption": {"log10_prefactor_per_second_at_400_C": 18.1, "log10_rate_constant_per_second": {"r²SCAN+rVV10": [6.8, 9.3, 10.9], "rev-vdW-DF2": [9.6, 11.5, 12.7], "optB88-vdW": [6.9, 9.4, 10.9], "HSE06-D3(BJ)": [5.4, 8.2], "ωB97M-V": [5.6, 8.4, 10.1]}}}, "fastest_reaction_by_r²SCAN+rVV10_at_400_C": {"equation": "O–H* + MoO₂Cl₂ → O–MoO₂Cl* + HCl", "sort": "exchange of its Cl with the face's O–H", "lengths_at_its_top_Å": {"O–H, parting": 1.24, "Mo–O, forming": 2.17}, "reaction_energy_with_the_by_product_in_the_gas_eV": {"r²SCAN+rVV10": -0.91, "rev-vdW-DF2": -0.68, "optB88-vdW": -0.89, "HSE06-D3(BJ)": -1.09, "ωB97M-V": -1.08, "spread": "0.41 eV (45%)"}, "desorption_barrier_of_the_by_product_eV": {"r²SCAN+rVV10": 0.26, "rev-vdW-DF2": 0.2, "optB88-vdW": 0.27, "HSE06-D3(BJ)": 0.2, "ωB97M-V": 0.16, "spread": "0.11 eV (42%)"}, "vibrations": "calculated and estimated", "log10_prefactor_per_second_at_400_C": 13.2}, "other_reactions": [{"equation": "[C₆H₅O₃P]H* + MoO₂Cl₂ → [C₆H₅O₃P]MoO₂Cl* + HCl, where the inhibitor's group is in square brackets", "doubts": ["Some of these results are doubtful; see the notes after them."], "r²SCAN+rVV10": {"reaction_energy_with_the_by_product_in_the_gas_eV": 0.04}, "notes_on_the_results": {"doubts": ["Other bonds changed too, or an inhibitor was pushed up, and the energies include that."]}}], "notes_on_the_results": {"doubts": ["D3's coefficients for Mo switch near these structures, by a step of about 0.12 eV for each such atom, so HSE06-D3(BJ)'s values are less sure."]}}}, "run_times": {"about": "Measured hours of all the calculations that this pair draws on, most of which other records share. A card is a GPU.", "programs": ["dft", "dft", "PET-MAD-S 1.6.0", "simple-dftd3 1.7"], "r²SCAN+rVV10": {"core_hours": 1279.84}, "rev-vdW-DF2": {"core_hours": 184.07}, "optB88-vdW": {"core_hours": 227.34}, "HSE06-D3(BJ)": {"core_hours": 47.1, "card_hours": 0.01}, "ωB97M-V": {"core_hours": 210.48, "card_hours": 0.02}, "searches, and other runs": {"core_hours": 713.12, "card_hours": 0.26}}}